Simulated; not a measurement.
{"formula": "PbSe2", "space_group": "C2/m", "property": "effective masses", "method": {"name": "r²SCAN+rVV10 without spin–orbit coupling or phonons, as the bare bands' conductivity masses, averaged over each edge's carriers at 300 K", "program": "The DFT code and BoltzTraP2 26.3.1", "known_error": "Without spin–orbit coupling, masses in compounds of Tl, Pb, Bi, Po or At can be far off, and in our tests on two lead chalcogenides were about four times the measured ones or more."}, "notes": ["A carrier's mass is the harmonic mean over directions.", "The distance to the next band is the least at one k-point, among the states within 0.1 eV of the edge.", "Spin–orbit coupling on its heavy atoms can change the masses markedly.", "Coordinates of k are in the reciprocal axes of the conventional cell.", "The remaining notes are on the crystal's structure and ground state.", "With spin–orbit coupling a gap in r²SCAN+rVV10 is usually too narrow, so it needn't be nearer the real one than the gap without."], "caution": "Some of these results are doubtful; see the notes after them.", "structure": {"cell": {"a": 10.171, "b": 4.447, "c": 8.493, "beta": 110.53}, "sites": [["Pb", "4i", 0.2, 0, 0.2301], ["Se", "4i", 0.1231, 0, 0.5349], ["Se", "4i", 0.4898, 0, 0.1355]], "relaxed_in": "r²SCAN+rVV10", "starting_structure": "a calculated one from the Alexandria database"}, "values": {"electron_mass_mₑ": 0.29, "electron_masses_by_direction_mₑ": {"along b": 0.17, "at 7° from [10−1]": 0.34, "at 18° from [101]": 0.67}, "electron_density_of_states_mass_mₑ": 0.48, "effective_density_of_conduction_states_at_300_K_per_cm3": 8.4e+18, "conduction_bottom_at": "near k = (0.93, 0, −0.6)", "distance_to_the_next_conduction_band_eV": 0.58, "hole_mass_mₑ": 0.91, "hole_masses_by_direction_mₑ": {"at 6° from a": 0.6, "along b": 0.77, "at 6° from the normal to the ab plane": 3.0}, "hole_density_of_states_mass_mₑ": 2.7, "effective_density_of_valence_states_at_300_K_per_cm3": 1.1e+20, "valence_top_at": "zone-boundary point k = (1, 0, 0)", "distance_to_the_next_valence_band_eV": 0.01}, "ground_state": {"method": "r²SCAN+rVV10", "program": "dft", "energy_above_hull_meV_per_atom": 98, "magnetic_order": "none"}, "notes_on_the_results": {"notes": ["HSE06 puts the valence top near k = (0.98, 0.15, −0.5), so the holes' masses may differ from these.", "The remaining notes are on the crystal's structure and ground state.", "Another structure of this formula, one from the Materials Project in space group I4/mcm, lies 68 meV per atom below the crystal.", "Spin–orbit coupling narrows the gap in r²SCAN+rVV10 little, if at all. In our tests on such compounds of Pb, Bi or Po, that gap was typically 20 to 30% narrower than HSE06's, which may itself be too wide."]}, "run_times": {"this_property": ["r²SCAN+rVV10 single point with band energies, 2 runs (6 atoms, 120 k-points): 9 s (bands at 1 k-point) and 14 s (bands at 82 k-points) on 4 vCPUs (AMD EPYC).", "r²SCAN+rVV10 single point with band energies, 4 runs (6 atoms, 120 k-points): from 8 s (bands at 298 k-points) to 11 s (bands at 320 k-points) on 16 vCPUs (AMD EPYC), summing to 36 s.", "BoltzTraP2, band interpolation and Boltzmann transport (6 atoms, 4 bands, 603 irreducible k-points): 9 s on 4 vCPUs (AMD EPYC).", "Together these used 12 vCPU-minutes."]}}